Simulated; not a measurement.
{"formula": "LiAgCoF6", "space_group": "C2/c", "property": "electric field gradients and quadrupole couplings", "method": {"name": "r²SCAN+U (U = 2.3 eV on Co)", "program": "dft", "known_error": "In our tests on 74 crystals, none a known magnet or with a U, 83 quadrupole couplings lay typically 10% from the measured ones, but small ones can be far off, and in four salts with nearly degenerate d orbitals Fe's Mössbauer splittings were mostly 1.6 to 3 times too large."}, "notes": ["The gradients are for atoms at rest. Vzz is the tensor's principal value of largest size. A coupling is the size of eQVzz/h, for the isotope's tabulated quadrupole moment Q (Stone, IAEA, INDC(NDS)-0833, 2021). A site's number counts its element's sites in the structure's order.", "The gradients are those of the magnetic state, whose order, uneven filling of the orbitals or slight distortion can give a site a gradient or an asymmetry that the structure's symmetry forbids. Where it makes a site's atoms differ, the largest is given. An NQR line leaves out the hyperfine field of that order, which would split it.", "The remaining notes are on the crystal's structure and ground state.", "r²SCAN+U can choose the wrong magnetic order, or give one to a crystal that really has none.", "With a U, an order of the d orbitals can distort a crystal far more than it really does."], "caution": "The crystal's structure or ground state is in some doubt; see the notes after the results.", "values": {"sites": {"Li": {"Vzz_1e21_V_per_m2": -0.08, "asymmetry": 0.37, "isotope": "7Li", "quadrupole_coupling_size_MHz": 0.078, "highest_NQR_line_MHz": 0.04}, "Ag": {"Vzz_1e21_V_per_m2": -20.1, "asymmetry": 0.22}, "Co": {"Vzz_1e21_V_per_m2": 20.8, "asymmetry": 0.32, "Vzz_axis": "at 42° to its shortest bond (to F)", "isotope": "59Co", "quadrupole_coupling_size_MHz": 211, "highest_NQR_line_MHz": 44.8}, "F1": {"Vzz_1e21_V_per_m2": 11.3, "asymmetry": 0.64}, "F2": {"Vzz_1e21_V_per_m2": 8.72, "asymmetry": 0.27}, "F3": {"Vzz_1e21_V_per_m2": 13.5, "asymmetry": 0.32}}}, "structure": {"cell": {"a": 5.051, "b": 8.842, "c": 9.571, "beta": 92.12}, "sites": [["Li", "4e", 0, 0.313, 0.25], ["Ag", "4a", 0, 0, 0], ["Co", "4e", 0, 0.6498, 0.25], ["F", "8f", 0.1603, 0.4869, 0.3596], ["F", "8f", 0.1864, 0.2117, 0.8596], ["F", "8f", 0.1915, 0.1511, 0.3676]], "relaxed_in": "r²SCAN+U (U = 2.3 eV on Co)", "starting_structure": "a calculated one from the Alexandria database"}, "ground_state": {"method": "r²SCAN+U", "program": "dft", "energy_above_hull_meV_per_atom": 18, "magnetic_order": "antiferromagnetic"}, "notes_on_the_results": {"notes": ["By Löwdin's projections, Co's d orbitals hold 6.72 electrons, and dxy + dx²−y² − (dxz + dyz)/2 − dz² is +0.75, with z along the axis of Vzz. These counts move charge from anions to cations, so they compare only between sites with like neighbours, and to about 0.03 electron. A positive imbalance makes Vzz more positive, but uneven p orbitals, which aren't counted, often outweigh it.", "The remaining notes are on the crystal's structure and ground state.", "The crystal's relaxation began in space group P-31c with 18 atoms in the primitive cell, and didn't keep that symmetry.", "The electrons with a U may settle in several states, and this is the lowest that a search found in this cell.", "The crystal has moments on Ag, which has no U, and in our tests on such compounds the gap in r²SCAN+U was typically a third of HSE06's."]}, "run_times": {"this_property": ["r²SCAN+U single point with electric field gradients (36 atoms, 90 k-points, spin-polarised): 25 s on 16 vCPUs (Intel Xeon).", "r²SCAN+U single point (36 atoms, 90 k-points, spin-polarised): 52 s on 16 vCPUs (Intel Xeon).", "Together these used 21 vCPU-minutes."]}}